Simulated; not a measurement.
{"formula": "Bi2Mo3O12", "space_group": "P2_1/c", "property": "orbital make-up of the electronic states", "method": {"name": "r²SCAN, with Löwdin's projections of the states", "program": "our DFT code", "known_error": "In our tests on 61 crystals, our DFT code and VASP agreed within 0.05 eV on a centre and 1 point on a share nine times in ten, but another choice of orbitals often changes a share by 10 to 60% of itself, and typically moves a centre by 0.1 eV, or by 0.3 for an early metal's d and 0.7 for a metal's p."}, "notes": ["Our DFT code projects the states on free atoms' orbitals, made orthogonal by Löwdin's method, and our own script averages over energy, so counts and shares are approximate.", "A shell's centre is the mean energy of the middle 80% of its filled states, over all its element's atoms, and its marks are the means around their 10% and 90% points. Its count includes its share of the bonds, so a formally empty shell has one too.", "What a shell has below the lowest energy that is counted, as in the 2s bands of N, O and F, is left out, so its count can be short.", "Energies are from the valence-band top, and states are counted down to −12 eV, or −17 for Bi 6s. A shell may have gaps between its marks, so its centre is a mean and needn't be a level. Weight in a distant band can pull a mark far out, and the centre too.", "The shares of the highest filled and the lowest empty state are means over any states that are degenerate with them. Those within 0.3 eV can differ, since a flatter band nearby can outweigh that state.", "The rest of the states lies in shells that aren't named, such as most elements' outer s, or in no orbital, as between the atoms. Most metals' empty p shells aren't projected on, so their neighbours' counts and shares take in part of that weight.", "These states are calculated without spin–orbit coupling, which would split Bi 6p.", "The remaining notes are on the crystal's structure and ground state.", "With spin–orbit coupling a gap in r²SCAN is usually too narrow, so it needn't be nearer the real one than the gap without."], "caution": "The crystal's structure or ground state is in some doubt; see the notes after the results.", "values": {"filled_shells": {"Bi 6s": {"electrons_per_atom": 1.8, "centre_eV": -7.84, "lower_mark_eV": -9.7, "upper_mark_eV": -1.0}, "Bi 6p": {"electrons_per_atom": 1.2, "centre_eV": -3.9, "lower_mark_eV": -5.6, "upper_mark_eV": -1.3}, "Mo 4d": {"electrons_per_atom": 3.4, "centre_eV": -4.22, "lower_mark_eV": -5.5, "upper_mark_eV": -2.6}, "O 2p": {"electrons_per_atom": 4.8, "centre_eV": -2.61, "lower_mark_eV": -5.1, "upper_mark_eV": -0.9}}, "shares_within_0.3_eV_of_the_valence_band_top_percent": {"O 2p": 77, "Bi 6s": 14, "Bi 6p": 4, "Mo 4d": 2, "the rest": 2}, "shares_within_0.3_eV_of_the_conduction_band_bottom_percent": {"Mo 4d": 55, "O 2p": 23, "Bi 6p": 15, "the rest": 6}, "shares_of_the_highest_filled_state_percent": {"O 2p": 77, "Bi 6s": 16, "Bi 6p": 4, "Mo 4d": 1, "the rest": 2}, "shares_of_the_lowest_empty_state_percent": {"Mo 4d": 57, "O 2p": 23, "Bi 6p": 15, "Bi 6s": 1, "the rest": 5}}, "structure": {"cell": {"a": 7.709, "b": 11.463, "c": 11.951, "beta": 114.61}, "sites": [["Bi", "4e", 0.09, 0.1294, 0.4181], ["Bi", "4e", 0.2634, 0.6329, 0.7562], ["Mo", "4e", 0.0435, 0.6139, 0.4191], ["Mo", "4e", 0.2601, 0.1321, 0.8006], ["Mo", "4e", 0.4241, 0.6501, 0.1073], ["O", "4e", 0.0444, 0.2087, 0.8007], ["O", "4e", 0.0606, 0.0542, 0.2394], ["O", "4e", 0.1276, 0.2108, 0.0783], ["O", "4e", 0.1345, 0.5493, 0.5777], ["O", "4e", 0.1564, 0.0584, 0.6603], ["O", "4e", 0.2219, 0.6962, 0.1489], ["O", "4e", 0.2319, 0.7043, 0.4328], ["O", "4e", 0.2962, 0.5606, 0.9791], ["O", "4e", 0.3035, 0.0289, 0.9111], ["O", "4e", 0.3754, 0.2069, 0.4284], ["O", "4e", 0.4568, 0.0503, 0.2799], ["O", "4e", 0.4881, 0.185, 0.7973]], "relaxed_in": "r²SCAN", "starting_structure": "a calculated one from the Materials Project"}, "ground_state": {"method": "r²SCAN", "program": "our DFT code", "energy_above_hull_meV_per_atom": 0, "magnetic_order": "none"}, "notes_on_the_results": {"notes": ["The remaining notes are on the crystal's structure and ground state.", "The ground state's band edges weren't searched for again with spin–orbit coupling, so its gap with that may be too wide.", "Without spin–orbit coupling, a wide gap in r²SCAN of an oxide of Bi is typically within about 10% of the measured edge of absorption."]}, "run_times": {"this_property": ["Our DFT code, r²SCAN single point with density of states (68 atoms, 36 k-points, 200-point k-mesh for the density of states): 4.8 min on 16 vCPUs (AMD EPYC)."]}}